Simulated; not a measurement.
{"formula": "Sr2NpHfS6", "space_group": "P2_1/c", "property": "relaxed structure and formation energy", "method": {"name": "r²SCAN", "program": "dft", "known_error": "On compounds of Pa to Cm in our tests, with or without rVV10, it missed over 50 measured formation enthalpies by 0.07 to 0.08 eV per atom and 147 volumes by 2.2% on average."}, "notes": ["A learned potential took the relaxation's first steps, and DFT finished it. No distortion of lower symmetry was looked for, except any that an order of spins or orbitals brings, so the crystal may be unstable against one.", "The values with spin–orbit coupling rest on a further run, with no atom moved and the spins started along c. All the others leave it out. With Pa to Cm we haven't tested the coupling's effect on the formation energy against measurement, and it can differ much between functionals and between programs.", "The hull is built from a list of measured and predicted phases of these elements, in the same method. Most of those were relaxed by a learned potential and then loosely by DFT, which in a few left the potential's cell as it was.", "In our tests the cohesive energies of 22 transition metals missed by 0.4 eV per atom on average, and a compound carries its elements' errors in proportion.", "In our tests the cohesive energies of Th to Cm missed by up to 1 eV per atom.", "A label such as S1 counts that element's sites, in the structure's order.", "Our list of phases has no other structure of this formula, so none was compared.", "A partly filled 5f shell has several states in r²SCAN, and a calculation can end in one that is up to 0.1 eV per atom above the lowest, with another gap and another ranking of the magnetic orders.", "The moments on neptunium are the spins alone, without the orbital moment, which opposes the spin and is usually as large or larger. The real moments on neptunium, and their order, may be quite different, or they may vanish.", "Neptunium has no stable isotope, so this crystal is radioactive.", "With spin–orbit coupling a gap in r²SCAN is usually too narrow, so it needn't be nearer the real one than the gap without.", "r²SCAN can choose the wrong magnetic order, or give one to a crystal that really has none."], "caution": "Some of these results are doubtful; see the notes after them.", "values": {"formation_energy_eV_per_atom": -2.105, "energy_above_hull_meV_per_atom": 9, "cohesive_energy_eV_per_atom": 5.31, "band_gap_eV": 1.34, "gap_is_direct": false, "least_direct_gap_eV": 1.39, "density_g_per_cm3": 5.23, "volume_Å3_per_atom": 24.85, "magnetic_order": "antiferromagnetic", "kind_of_order_is_decided_in_this_method": true, "net_moment_μB_per_formula_unit": 0.0, "formation_energy_with_spin_orbit_eV_per_atom": -2.102, "band_gap_with_spin_orbit_eV": 1.22, "dimensions_of_bonding": 3, "is_polar": false, "nearest_neighbours_Å": {"Hf–S": 2.53, "Np–S": 2.67, "Sr–S": 2.99}, "neighbours": {"Sr": "8 S at 2.99 to 3.51 Å [1 more S at 4.05 Å]", "Np": "6 S (2 at 2.67, 2 at 2.68 and 2 at 2.69 Å) [NpS₆ octahedron]", "Hf": "6 S (2 at 2.53, 2 at 2.54 and 2 at 2.56 Å) [HfS₆ octahedron]", "S1": "1 Hf at 2.53 Å, 1 Np at 2.67 Å and 2 Sr at 2.99 and 3.00 Å", "S2": "1 Hf at 2.54 Å, 1 Np at 2.69 Å and 3 Sr (1 at 3.01, 1 at 3.20 and 1 at 3.51 Å)", "S3": "1 Hf at 2.56 Å, 1 Np at 2.68 Å and 3 Sr (1 at 3.03, 1 at 3.20 and 1 at 3.46 Å)"}, "shortest_distances_of_other_pairs_Å": {"Sr–Hf": 3.95, "Sr–Np": 3.97}, "lowest_mixture_of_other_formulas": [{"formula": "SrHfS3", "space_group": "Pnma", "share_of_atoms": 0.5, "formation_energy_eV_per_atom": -2.097, "structure_is_from": "OQMD"}, {"formula": "SrNp2S5", "space_group": "P2_1/c", "share_of_atoms": 0.4, "formation_energy_eV_per_atom": -2.049, "structure_is_by_analogy": true}, {"formula": "SrS", "space_group": "Fm-3m", "share_of_atoms": 0.1, "formation_energy_eV_per_atom": -2.464, "structure_is_from": "the Materials Project"}], "energy_above_that_mixture_meV_per_atom": 9}, "structure": {"cell": {"a": 6.857, "b": 7.278, "c": 12.041, "beta": 124.21}, "sites": [["Sr", "4e", 0.2767, 0.0783, 0.7514], ["Np", "2a", 0, 0, 0], ["Hf", "2d", 0.5, 0, 0.5], ["S", "4e", 0.1523, 0.0281, 0.2575], ["S", "4e", 0.2524, 0.69, 0.0536], ["S", "4e", 0.3698, 0.2035, 0.0551]], "relaxed_in": "r²SCAN", "before_relaxation": {"source": "a calculated one from the Alexandria database", "space_group": "P2_1/c", "cell": {"a": 6.867, "b": 7.288, "c": 12.064, "beta": 124.25}, "sites": [["Sr", "4e", 0.2766, 0.0782, 0.7515], ["Np", "2a", 0, 0, 0], ["Hf", "2d", 0.5, 0, 0.5], ["S", "4e", 0.1543, 0.0267, 0.2571], ["S", "4e", 0.2512, 0.6911, 0.0525], ["S", "4e", 0.3667, 0.2038, 0.054]]}}, "notes_on_the_results": {"notes": ["Through its 8 S, Sr shares faces with 1 Np and 1 Hf, edges with 4 Sr, 2 Np and 2 Hf, and corners with 6 Sr, 1 Np and 1 Hf. Through its 6 S, Np shares faces with 2 Sr, edges with 4 Sr, and corners with 2 Sr and 6 Hf. Through its 6 S, Hf shares faces with 2 Sr, edges with 4 Sr, and corners with 2 Sr and 6 Np.", "The formation energy is relative to fcc Sr (ferromagnetic in r²SCAN, unlike the real metal; the moments lower that metal by about 8 meV per Sr atom), α-Np, hcp Hf and orthorhombic S₈.", "Its gap is called direct or indirect in the zone of the magnetic cell, which is twice as large as the crystal's primitive cell and folds its bands. r²SCAN puts the filled 5f levels of neptunium too high and the empty ones too low, so the real gap may be much wider than r²SCAN's.", "Its band edges weren't searched for again with spin–orbit coupling, so its gap with that may be too wide."]}, "run_times": {"relaxation_and_ground_state": ["The learned potential PET-OMat, first guess at the structure, which DFT may not use (20 atoms): 13 s on 4 vCPUs (AMD EPYC).", "r²SCAN single point, 5 runs (20 atoms): from 25 s (18 k-points, light settings) to 6.0 min (16 k-points, spin-polarised, light settings) on 4 vCPUs (Intel Xeon), summing to 18 min.", "r²SCAN single point, 9 runs (spin-polarised): from 51 s (20 atoms, 18 k-points, light settings) to 8.5 min (20 atoms, 90 k-points) on 16 vCPUs (Intel Xeon), summing to 29 min.", "r²SCAN relaxation (20 atoms, 24 k-points, spin-polarised, 6 steps): 4.0 min on 16 vCPUs (Intel Xeon).", "r²SCAN single point with band energies, 3 runs (40 atoms, spin-polarised): from 2.4 min (9 k-points, bands at 12 k-points) to 6.2 min (45 k-points, bands at 57 k-points) on 16 vCPUs (Intel Xeon), summing to 13 min.", "r²SCAN+SOC single point with band energies (40 atoms, 9 k-points, bands at 12 k-points): 22 min on 16 vCPUs (Intel Xeon).", "Together these used 19 vCPU-hours."]}}